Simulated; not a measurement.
{"formula": "CoRh2Zn", "space_group": "P4/mmm", "property": "electric field gradients and quadrupole couplings", "method": {"name": "r²SCAN", "program": "dft", "known_error": "In our tests on 74 crystals, none a known magnet or with a U, 83 quadrupole couplings lay typically 10% from the measured ones, but small ones can be far off, and in four salts with nearly degenerate d orbitals Fe's Mössbauer splittings were mostly 1.6 to 3 times too large."}, "notes": ["The gradients are for atoms at rest. Vzz is the tensor's principal value of largest size. A coupling is the size of eQVzz/h, for the isotope's tabulated quadrupole moment Q (Stone, IAEA, INDC(NDS)-0833, 2021).", "The gradients are those of the magnetic state, whose order, uneven filling of the orbitals or slight distortion can give a site a gradient or an asymmetry that the structure's symmetry forbids. Where it makes a site's atoms differ, the largest is given. An NQR line leaves out the hyperfine field of that order, which would split it.", "The remaining notes are on the crystal's structure and ground state.", "r²SCAN puts the magnetic metals Cr, Fe and Co too low in energy beside many of their compounds, so one that has been made can seem unstable, most of all where that element is among its competing phases.", "r²SCAN can give a metal moments that are too large, or that the real one lacks, and can choose the wrong order."], "caution": "Some of these results are doubtful; see the notes after them.", "values": {"sites": {"Co": {"Vzz_1e21_V_per_m2": -1.7, "asymmetry": 0.0, "Vzz_axis": "along c", "isotope": "59Co", "quadrupole_coupling_size_MHz": 17.3, "highest_NQR_line_MHz": 3.7}, "Rh": {"Vzz_1e21_V_per_m2": -1.25, "asymmetry": 0.0}, "Zn": {"Vzz_1e21_V_per_m2": -0.76, "asymmetry": 0.0, "isotope": "67Zn", "quadrupole_coupling_size_MHz": 2.25, "highest_NQR_line_MHz": 0.674}}}, "structure": {"cell": {"a": 2.985, "c": 5.922}, "sites": [["Co", "1a", 0, 0, 0], ["Rh", "2h", 0.5, 0.5, 0.2434], ["Zn", "1b", 0, 0, 0.5]], "relaxed_in": "r²SCAN", "starting_structure": "a calculated one from the Alexandria database"}, "ground_state": {"method": "r²SCAN", "program": "dft", "energy_above_hull_meV_per_atom": 16, "magnetic_order": "ferromagnetic"}, "notes_on_the_results": {"notes": ["By Löwdin's projections, Co's d orbitals hold 7.44 electrons, and dxy + dx²−y² − (dxz + dyz)/2 − dz² is −0.07, with z along the axis of Vzz. These counts move charge from anions to cations, so they compare only between sites with like neighbours, and to about 0.03 electron. A positive imbalance makes Vzz more positive, but uneven p orbitals, which aren't counted, often outweigh it.", "At Rh and Zn, a coarser mesh of k-points may change the gradient by up to a quarter, or by 0.04 × 10²¹ V/m² where it is small.", "The remaining notes are on the crystal's structure and ground state.", "The ground state leaves out spin–orbit coupling, which is strong on Rh, and can change or remove the moments, and with them the order and any gap."]}, "run_times": {"this_property": ["r²SCAN single point with electric field gradients, 2 runs (4 atoms, spin-polarised): 43 s (7,200 k-points) and 1.7 min (18,772 k-points) on 16 vCPUs (AMD EPYC).", "r²SCAN single point (4 atoms, 3,872 k-points, spin-polarised): 88 s on 4 vCPUs (AMD EPYC).", "Together these used 44 vCPU-minutes."]}}